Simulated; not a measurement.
{"material": "amorphous La₀.₅Mg₀.₅O₀.₉₁N₀.₂₃ on GaN", "family": "amorphous insulators on GaN and silicon carbide", "design": {"channel": "GaN", "host": "La", "guest": "Mg", "share": 0.5, "nitrogen": 0.2}, "what": "one periodic stack of amorphous La₀.₅Mg₀.₅O₀.₉₁N₀.₂₃ and GaN(0001), with two interfaces", "formula": "Ga120La26Mg26H18N134O53", "method": "Quenched from the melt with the learned potential PET-MAD, and partly relaxed in r²SCAN with the channel's inner planes held. The barriers use this stack's line-up, HSE06 edges for the channel, and dielectric-dependent PBE0 edges for the vibrating glass. The channel is two mirrored halves, whose backs are capped with hydrogen and face each other across a gap.", "check_against_measurements": {"summary": "Barriers for holes were compared with 18 photoemission values from three groups, mostly of simple oxides on GaN. A change of insulator within one group's values was 0.63 eV off, against 1.03 eV for predicting no change, but among the metal oxides alone it was hardly better than predicting no change. Barriers for electrons failed the same check (1.6 eV off, no better than no change), and oxynitrides, the interface's own dipole and the other properties are unchecked.", "properties": {"barrier for holes": {"bar": "missed, with an error in a change of 0.63 eV, where 0.5 was allowed and predicting no change gives 1.03", "least_change_taken_as_resolved": "0.65 eV"}}, "failed": {"barrier for electrons": "an error in a change of 1.63 eV, against a bar of 0.50 and 1.60 for predicting no change"}}, "known_limit": "Against 12 measured cases on GaN and SiC, ten of this method's conduction edges were within about 0.8 eV, as often high as low. MgO's was about 3 eV too low, and that of an oxide of Al and Ti 1.5 eV too high. So a change in the barrier for electrons between insulators was no better than predicting none.", "caveats": ["By our own rule, a cell is partly crystallised if its cations' strongest Bragg peak is over half a perfect crystal's. Glassy ones have 0.15 to 0.4 of it, and some lie between.", "The hybrid's gaps of these glasses can miss those of real films by about 2 eV either way. Silica's is 9.9 eV against a measured 8.9 (Afanas'ev and Stesmans, 2000), and MgO's barriers on GaN are 2.3 eV for holes and 0.1 for electrons, against a measured 1.2 and 2.8 (Supardan and colleagues, 2019)."], "why_null": "On GaN, this method put the conduction edge about 3 eV too low for MgO, and 1.5 eV too high for an oxide of Al and Ti, so it gives no barrier for electrons for insulators like those.", "against_photoemission": "This very pair wasn't compared. In the check's La₂O₃ on GaN, the barrier for holes is 0.97 eV below one group's measured value. In the check's MgO on GaN, the insulator's conduction edge over the channel's valence edge is 2.91 eV below one group's measured value, and the barrier for holes is 1.12 eV above one group's measured value. Nitrogen moves the valence edge, and this design may miss by another amount.", "quench_ps": 13.8, "partly_crystallised": false, "strongest_bragg_peak_of_the_cations": 0.224, "barriers_ev": {"electrons": null, "holes": -0.741}, "r2scan_gap_at_one_k_point_ev": 1.342, "largest_force_left_ev_angstrom": 0.093, "structure_from_learned_potential": {"lattice_angstrom": [[9.567, 5.524, 0.0], [-9.567, 5.524, 0.0], [0.0, 0.0, 48.049]], "sites_fractional": [["Ga", 0.9818, 0.4826, 0.5835], ["Ga", 0.1643, 0.8311, 0.5843], ["Ga", 0.9992, 0.0075, 0.5867], ["Ga", 0.1712, 0.3365, 0.5845], ["Ga", 0.3283, 0.6672, 0.585], ["Ga", 0.3424, 0.171, 0.5818], ["Ga", 0.5075, 0.5054, 0.5855], ["Ga", 0.6642, 0.8422, 0.5856], ["Ga", 0.4951, 0.9947, 0.5735], ["Ga", 0.6818, 0.3347, 0.5833], ["Ga", 0.8337, 0.6712, 0.5837], ["Ga", 0.832, 0.1847, 0.5835], ["N", 0.1566, 0.6585, 0.5722], ["N", 0.3286, 0.9966, 0.5693], ["N", 0.1713, 0.1693, 0.5715], ["N", 0.3381, 0.5038, 0.5717], ["N", 0.4933, 0.8276, 0.5691], ["N", 0.5123, 0.3401, 0.5713], ["N", 0.6691, 0.6752, 0.5712], ["N", 0.8339, 0.0123, 0.5721], ["N", 0.659, 0.1617, 0.5678], ["N", 0.8336, 0.5082, 0.5689], ["N", 0.0005, 0.8398, 0.5716], ["N", 0.0079, 0.3347, 0.5693], ["Ga", 0.1653, 0.6652, 0.5306], ["Ga", 0.3302, 0.9994, 0.5283], ["Ga", 0.1659, 0.1667, 0.5304], ["Ga", 0.334, 0.5002, 0.5306], ["Ga", 0.4997, 0.8296, 0.5285], ["Ga", 0.5026, 0.3356, 0.5302], ["Ga", 0.667, 0.6674, 0.5305], ["Ga", 0.8338, 0.0016, 0.5309], ["Ga", 0.668, 0.1681, 0.5276], ["Ga", 0.8339, 0.502, 0.529], ["Ga", 0.9995, 0.8344, 0.5306], ["Ga", 0.0019, 0.3337, 0.5292], ["N", 0.0, 0.5, 0.5166], ["N", 0.1667, 0.8333, 0.5166], ["N", 0.0, 0.0, 0.5166], ["N", 0.1667, 0.3333, 0.5166], ["N", 0.3333, 0.6667, 0.5166], ["N", 0.3333, 0.1667, 0.5166], ["N", 0.5, 0.5, 0.5166], ["N", 0.6667, 0.8333, 0.5166], ["N", 0.5, 0.0, 0.5166], ["N", 0.6667, 0.3333, 0.5166], ["N", 0.8333, 0.6667, 0.5166], ["N", 0.8333, 0.1667, 0.5166], ["Ga", 0.0, 0.5, 0.4758], ["Ga", 0.1667, 0.8333, 0.4758], ["Ga", 0.0, 0.0, 0.4758], ["Ga", 0.1667, 0.3333, 0.4758], ["Ga", 0.3333, 0.6667, 0.4758], ["Ga", 0.3333, 0.1667, 0.4758], ["Ga", 0.5, 0.5, 0.4758], ["Ga", 0.6667, 0.8333, 0.4758], ["Ga", 0.5, 0.0, 0.4758], ["Ga", 0.6667, 0.3333, 0.4758], ["Ga", 0.8333, 0.6667, 0.4758], ["Ga", 0.8333, 0.1667, 0.4758], ["N", 0.1667, 0.6667, 0.4625], ["N", 0.3333, 1.0, 0.4625], ["N", 0.1667, 0.1667, 0.4625], ["N", 0.3333, 0.5, 0.4625], ["N", 0.5, 0.8333, 0.4625], ["N", 0.5, 0.3333, 0.4625], ["N", 0.6667, 0.6667, 0.4625], ["N", 0.8333, 1.0, 0.4625], ["N", 0.6667, 0.1667, 0.4625], ["N", 0.8333, 0.5, 0.4625], ["N", 0.0, 0.8333, 0.4625], ["N", 1.0, 0.3333, 0.4625], ["Ga", 0.1667, 0.6667, 0.4218], ["Ga", 0.3333, 1.0, 0.4218], ["Ga", 0.1667, 0.1667, 0.4218], ["Ga", 0.3333, 0.5, 0.4218], ["Ga", 0.5, 0.8333, 0.4218], ["Ga", 0.5, 0.3333, 0.4218], ["Ga", 0.6667, 0.6667, 0.4218], ["Ga", 0.8333, 1.0, 0.4218], ["Ga", 0.6667, 0.1667, 0.4218], ["Ga", 0.8333, 0.5, 0.4218], ["Ga", 0.0, 0.8333, 0.4218], ["Ga", 1.0, 0.3333, 0.4218], ["N", 0.0, 0.5, 0.4085], ["N", 0.1667, 0.8333, 0.4085], ["N", 0.0, 0.0, 0.4085], ["N", 0.1667, 0.3333, 0.4085], ["N", 0.3333, 0.6667, 0.4085], ["N", 0.3333, 0.1667, 0.4085], ["N", 0.5, 0.5, 0.4085], ["N", 0.6667, 0.8333, 0.4085], ["N", 0.5, 0.0, 0.4085], ["N", 0.6667, 0.3333, 0.4085], ["N", 0.8333, 0.6667, 0.4085], ["N", 0.8333, 0.1667, 0.4085], ["Ga", 0.0, 0.5, 0.3677], ["Ga", 0.1667, 0.8333, 0.3677], ["Ga", 0.0, 0.0, 0.3677], ["Ga", 0.1667, 0.3333, 0.3677], ["Ga", 0.3333, 0.6667, 0.3677], ["Ga", 0.3333, 0.1667, 0.3677], ["Ga", 0.5, 0.5, 0.3677], ["Ga", 0.6667, 0.8333, 0.3677], ["Ga", 0.5, 0.0, 0.3677], ["Ga", 0.6667, 0.3333, 0.3677], ["Ga", 0.8333, 0.6667, 0.3677], ["Ga", 0.8333, 0.1667, 0.3677], ["N", 0.1667, 0.6667, 0.3544], ["N", 0.3333, 1.0, 0.3544], ["N", 0.1667, 0.1667, 0.3544], ["N", 0.3333, 0.5, 0.3544], ["N", 0.5, 0.8333, 0.3544], ["N", 0.5, 0.3333, 0.3544], ["N", 0.6667, 0.6667, 0.3544], ["N", 0.8333, 1.0, 0.3544], ["N", 0.6667, 0.1667, 0.3544], ["N", 0.8333, 0.5, 0.3544], ["N", 0.0, 0.8333, 0.3544], ["N", 1.0, 0.3333, 0.3544], ["H", 0.3333, 1.0, 0.3332], ["H", 0.1667, 0.1667, 0.3332], ["H", 0.3333, 0.5, 0.3332], ["H", 0.5, 0.8333, 0.3332], ["H", 0.6667, 0.6667, 0.3332], ["H", 0.6667, 0.1667, 0.3332], ["H", 0.8333, 0.5, 0.3332], ["H", 0.0, 0.8333, 0.3332], ["H", 1.0, 0.3333, 0.3332], ["Ga", 0.9975, 0.4966, 0.0], ["Ga", 0.1716, 0.8343, 1.0], ["Ga", 0.9948, 0.9904, 0.0022], ["Ga", 0.166, 0.3395, 0.0035], ["Ga", 0.3303, 0.6653, 0.0107], ["Ga", 0.3235, 0.1703, 0.9959], ["Ga", 0.4993, 0.5024, 0.9994], ["Ga", 0.6635, 0.8338, 0.0002], ["Ga", 0.501, 0.0151, 0.9986], ["Ga", 0.6677, 0.3327, 0.9951], ["Ga", 0.8357, 0.6672, 0.0019], ["Ga", 0.8404, 0.1635, 0.9977], ["N", 0.1631, 0.6649, 0.0146], ["N", 0.3311, 0.0065, 0.0129], ["N", 0.1595, 0.166, 0.0135], ["N", 0.3372, 0.5016, 0.0153], ["N", 0.4965, 0.8378, 0.0128], ["N", 0.4982, 0.3328, 0.0111], ["N", 0.6664, 0.6675, 0.0134], ["N", 0.8301, 0.9951, 0.0141], ["N", 0.6739, 0.172, 0.0122], ["N", 0.8303, 0.4974, 0.0127], ["N", 0.0031, 0.8297, 0.0144], ["N", 0.9975, 0.3338, 0.0147], ["Ga", 0.1629, 0.6664, 0.0555], ["Ga", 0.3335, 0.0018, 0.0533], ["Ga", 0.1668, 0.1658, 0.054], ["Ga", 0.3344, 0.4977, 0.0561], ["Ga", 0.503, 0.8377, 0.0548], ["Ga", 0.5003, 0.332, 0.0524], ["Ga", 0.6666, 0.6666, 0.054], ["Ga", 0.8334, 0.0006, 0.0542], ["Ga", 0.6688, 0.1688, 0.0528], ["Ga", 0.8315, 0.498, 0.0535], ["Ga", 0.0004, 0.8329, 0.0547], ["Ga", 0.9983, 0.3327, 0.0545], ["N", 0.0, 0.5, 0.0674], ["N", 0.1667, 0.8333, 0.0674], ["N", 0.0, 0.0, 0.0674], ["N", 0.1667, 0.3333, 0.0674], ["N", 0.3333, 0.6667, 0.0674], ["N", 0.3333, 0.1667, 0.0674], ["N", 0.5, 0.5, 0.0674], ["N", 0.6667, 0.8333, 0.0674], ["N", 0.5, 0.0, 0.0674], ["N", 0.6667, 0.3333, 0.0674], ["N", 0.8333, 0.6667, 0.0674], ["N", 0.8333, 0.1667, 0.0674], ["Ga", 0.0, 0.5, 0.1081], ["Ga", 0.1667, 0.8333, 0.1081], ["Ga", 0.0, 0.0, 0.1081], ["Ga", 0.1667, 0.3333, 0.1081], ["Ga", 0.3333, 0.6667, 0.1081], ["Ga", 0.3333, 0.1667, 0.1081], ["Ga", 0.5, 0.5, 0.1081], ["Ga", 0.6667, 0.8333, 0.1081], ["Ga", 0.5, 0.0, 0.1081], ["Ga", 0.6667, 0.3333, 0.1081], ["Ga", 0.8333, 0.6667, 0.1081], ["Ga", 0.8333, 0.1667, 0.1081], ["N", 0.1667, 0.6667, 0.1214], ["N", 0.3333, 1.0, 0.1214], ["N", 0.1667, 0.1667, 0.1214], ["N", 0.3333, 0.5, 0.1214], ["N", 0.5, 0.8333, 0.1214], ["N", 0.5, 0.3333, 0.1214], ["N", 0.6667, 0.6667, 0.1214], ["N", 0.8333, 1.0, 0.1214], ["N", 0.6667, 0.1667, 0.1214], ["N", 0.8333, 0.5, 0.1214], ["N", 0.0, 0.8333, 0.1214], ["N", 1.0, 0.3333, 0.1214], ["Ga", 0.1667, 0.6667, 0.1622], ["Ga", 0.3333, 1.0, 0.1622], ["Ga", 0.1667, 0.1667, 0.1622], ["Ga", 0.3333, 0.5, 0.1622], ["Ga", 0.5, 0.8333, 0.1622], ["Ga", 0.5, 0.3333, 0.1622], ["Ga", 0.6667, 0.6667, 0.1622], ["Ga", 0.8333, 1.0, 0.1622], ["Ga", 0.6667, 0.1667, 0.1622], ["Ga", 0.8333, 0.5, 0.1622], ["Ga", 0.0, 0.8333, 0.1622], ["Ga", 1.0, 0.3333, 0.1622], ["N", 0.0, 0.5, 0.1755], ["N", 0.1667, 0.8333, 0.1755], ["N", 0.0, 0.0, 0.1755], ["N", 0.1667, 0.3333, 0.1755], ["N", 0.3333, 0.6667, 0.1755], ["N", 0.3333, 0.1667, 0.1755], ["N", 0.5, 0.5, 0.1755], ["N", 0.6667, 0.8333, 0.1755], ["N", 0.5, 0.0, 0.1755], ["N", 0.6667, 0.3333, 0.1755], ["N", 0.8333, 0.6667, 0.1755], ["N", 0.8333, 0.1667, 0.1755], ["Ga", 0.0, 0.5, 0.2162], ["Ga", 0.1667, 0.8333, 0.2162], ["Ga", 0.0, 0.0, 0.2162], ["Ga", 0.1667, 0.3333, 0.2162], ["Ga", 0.3333, 0.6667, 0.2162], ["Ga", 0.3333, 0.1667, 0.2162], ["Ga", 0.5, 0.5, 0.2162], ["Ga", 0.6667, 0.8333, 0.2162], ["Ga", 0.5, 0.0, 0.2162], ["Ga", 0.6667, 0.3333, 0.2162], ["Ga", 0.8333, 0.6667, 0.2162], ["Ga", 0.8333, 0.1667, 0.2162], ["N", 0.1667, 0.6667, 0.2295], ["N", 0.3333, 1.0, 0.2295], ["N", 0.1667, 0.1667, 0.2295], ["N", 0.3333, 0.5, 0.2295], ["N", 0.5, 0.8333, 0.2295], ["N", 0.5, 0.3333, 0.2295], ["N", 0.6667, 0.6667, 0.2295], ["N", 0.8333, 1.0, 0.2295], ["N", 0.6667, 0.1667, 0.2295], ["N", 0.8333, 0.5, 0.2295], ["N", 0.0, 0.8333, 0.2295], ["N", 1.0, 0.3333, 0.2295], ["H", 0.3333, 1.0, 0.2508], ["H", 0.1667, 0.1667, 0.2508], ["H", 0.3333, 0.5, 0.2508], ["H", 0.5, 0.8333, 0.2508], ["H", 0.6667, 0.6667, 0.2508], ["H", 0.6667, 0.1667, 0.2508], ["H", 0.8333, 0.5, 0.2508], ["H", 0.0, 0.8333, 0.2508], ["H", 1.0, 0.3333, 0.2508], ["N", 0.002, 0.0113, 0.6265], ["La", 0.198, 0.9904, 0.7136], ["Mg", 0.0167, 0.3552, 0.9457], ["O", 0.8353, 0.6637, 0.6233], ["O", 0.3586, 0.1446, 0.6773], ["O", 0.7048, 0.6673, 0.7532], ["O", 0.7606, 0.5592, 0.6924], ["O", 0.9223, 0.5375, 0.8238], ["O", 0.1731, 0.8148, 0.9618], ["N", 0.0816, 0.4645, 0.7379], ["N", 0.6698, 0.9746, 0.8056], ["Mg", 0.9282, 0.7593, 0.8938], ["O", 0.8934, 0.0735, 0.8578], ["Mg", 0.07, 0.4843, 0.817], ["O", 0.3686, 0.9885, 0.7955], ["O", 0.5291, 0.7081, 0.8469], ["O", 0.3211, 0.6143, 0.9133], ["O", 0.636, 0.5254, 0.822], ["O", 0.4295, 0.1244, 0.904], ["Mg", 0.159, 0.9683, 0.9446], ["La", 0.203, 0.7311, 0.6619], ["O", 0.6569, 0.2632, 0.8016], ["N", 0.5053, 0.0264, 0.9599], ["O", 0.5127, 0.519, 0.6242], ["La", 0.1465, 0.6154, 0.8845], ["Mg", 0.4632, 0.5097, 0.8348], ["N", 0.7597, 0.346, 0.7401], ["Mg", 0.7681, 0.3931, 0.9089], ["O", 0.2346, 0.8193, 0.859], ["La", 0.4295, 0.1982, 0.8178], ["O", 0.5029, 0.5202, 0.9602], ["O", 0.5686, 0.9028, 0.9033], ["O", 0.9387, 0.5854, 0.9078], ["La", 0.5688, 0.3159, 0.712], ["O", 0.0496, 0.8229, 0.6744], ["N", 0.8206, 0.3233, 0.6106], ["La", 0.8273, 0.4605, 0.6529], ["Mg", 0.6657, 0.5098, 0.9521], ["O", 0.8988, 0.742, 0.8539], ["N", 0.5262, 0.8376, 0.739], ["O", 0.4469, 0.0729, 0.7261], ["Mg", 0.4389, 0.9055, 0.7107], ["O", 0.1727, 0.8384, 0.6224], ["O", 0.909, 0.8627, 0.7963], ["La", 0.7839, 0.8527, 0.8343], ["O", 0.0785, 0.2483, 0.9158], ["O", 0.9678, 0.3035, 0.799], ["O", 0.6659, 0.4088, 0.8781], ["O", 0.2293, 0.781, 0.7146], ["Mg", 0.9137, 0.7927, 0.7589], ["O", 0.9911, 0.9661, 0.9629], ["La", 0.5619, 0.6704, 0.7149], ["Mg", 0.9989, 0.6577, 0.9463], ["Mg", 0.4929, 0.7751, 0.6499], ["Mg", 0.0685, 0.1604, 0.9553], ["O", 0.3767, 0.1714, 0.6192], ["O", 0.7838, 0.8027, 0.9083], ["Mg", 0.2586, 0.9868, 0.8818], ["Mg", 0.8696, 0.7769, 0.6924], ["Mg", 0.9211, 0.3153, 0.7608], ["O", 0.1048, 0.8982, 0.9077], ["La", 0.5424, 0.682, 0.893], ["Mg", 0.6809, 0.6908, 0.6373], ["La", 0.2701, 0.6759, 0.7562], ["Mg", 0.4603, 0.1686, 0.9436], ["Mg", 0.7758, 0.5353, 0.8483], ["O", 0.1018, 0.4424, 0.8555], ["O", 0.3814, 0.5944, 0.6741], ["N", 0.9588, 0.9103, 0.7255], ["N", 0.6832, 0.2503, 0.6769], ["O", 0.8376, 0.6708, 0.9623], ["O", 0.2235, 0.6681, 0.8044], ["O", 0.4027, 0.4288, 0.8794], ["N", 0.6518, 0.8555, 0.6236], ["O", 0.9977, 0.6808, 0.767], ["La", 0.1604, 0.2624, 0.854], ["N", 0.3054, 0.3408, 0.8154], ["La", 0.8465, 0.0606, 0.9061], ["Mg", 0.9754, 0.0975, 0.7202], ["O", 0.1834, 0.214, 0.7221], ["La", 0.3205, 0.3809, 0.9295], ["La", 0.503, 0.1057, 0.6485], ["O", 0.9479, 0.1896, 0.6876], ["La", 0.7187, 0.4841, 0.781], ["N", 0.2869, 0.1733, 0.9568], ["La", 0.4371, 0.8113, 0.9469], ["La", 0.7386, 0.9136, 0.765], ["La", 0.7837, 0.1949, 0.8306], ["La", 0.4359, 0.8608, 0.8285], ["Mg", 0.7036, 0.1716, 0.9482], ["O", 0.0289, 0.5143, 0.6773], ["O", 0.5439, 0.0796, 0.8502], ["Mg", 0.0058, 0.8364, 0.6353], ["O", 0.3274, 0.6752, 0.6236], ["Mg", 0.3432, 0.5155, 0.6358], ["N", 0.6645, 0.3349, 0.9535], ["Mg", 0.8059, 0.2271, 0.7076], ["Mg", 0.4661, 0.286, 0.8803], ["Mg", 0.8109, 0.8231, 0.9488], ["La", 0.0683, 0.7702, 0.8156], ["La", 0.1693, 0.4126, 0.7002], ["O", 0.176, 0.3643, 0.9656], ["O", 0.725, 0.8016, 0.6739], ["La", 0.5714, 0.0998, 0.7655], ["O", 0.2931, 0.1444, 0.8579], ["N", 0.8738, 0.1623, 0.9591], ["La", 0.2858, 0.3351, 0.7662], ["O", 0.0109, 0.5071, 0.9621], ["O", 0.3605, 0.5239, 0.7376], ["O", 0.1848, 0.3454, 0.6235], ["O", 0.449, 0.8979, 0.6702], ["O", 0.6473, 0.8258, 0.9619], ["La", 0.8268, 0.0306, 0.6498], ["Mg", 0.5646, 0.0738, 0.8903], ["La", 0.9564, 0.5725, 0.7224], ["O", 0.4783, 0.3091, 0.764], ["O", 0.8357, 0.1294, 0.7416], ["O", 0.7508, 0.207, 0.9064], ["La", 0.2163, 0.1785, 0.6458]]}, "structure_after_r2scan": {"lattice_angstrom": [[9.567, 5.524, 0.0], [-9.567, 5.524, 0.0], [0.0, 0.0, 48.049]], "sites_fractional": [["Ga", 0.982, 0.4816, 0.5836], ["Ga", 0.1645, 0.8287, 0.5843], ["Ga", 0.9999, 0.0057, 0.5871], ["Ga", 0.1717, 0.3341, 0.5846], ["Ga", 0.3282, 0.6649, 0.5851], ["Ga", 0.3409, 0.1695, 0.583], ["Ga", 0.508, 0.5043, 0.5853], ["Ga", 0.6648, 0.8408, 0.5858], ["Ga", 0.4955, 0.994, 0.5743], ["Ga", 0.6831, 0.3348, 0.5833], ["Ga", 0.8343, 0.6694, 0.5838], ["Ga", 0.8332, 0.1849, 0.5838], ["N", 0.1574, 0.6569, 0.5718], ["N", 0.3291, 0.9963, 0.5697], ["N", 0.1714, 0.1675, 0.5712], ["N", 0.3384, 0.5021, 0.5715], ["N", 0.4935, 0.8269, 0.5694], ["N", 0.5116, 0.3378, 0.5715], ["N", 0.67, 0.6742, 0.5711], ["N", 0.8344, 0.0114, 0.5723], ["N", 0.6595, 0.1608, 0.5679], ["N", 0.8341, 0.5075, 0.5686], ["N", 0.001, 0.8381, 0.5715], ["N", 0.0088, 0.3337, 0.5693], ["Ga", 0.1651, 0.6647, 0.5308], ["Ga", 0.3303, 0.9995, 0.5288], ["Ga", 0.166, 0.1665, 0.5306], ["Ga", 0.334, 0.4999, 0.5308], ["Ga", 0.4996, 0.8296, 0.5289], ["Ga", 0.5024, 0.3352, 0.5306], ["Ga", 0.6673, 0.6675, 0.5307], ["Ga", 0.8341, 0.0019, 0.5313], ["Ga", 0.6678, 0.1678, 0.5279], ["Ga", 0.834, 0.5021, 0.529], ["Ga", 0.9995, 0.8343, 0.5308], ["Ga", 0.0021, 0.3337, 0.5294], ["N", 0.0, 0.5, 0.5166], ["N", 0.1667, 0.8333, 0.5166], ["N", 0.0, 0.0, 0.5166], ["N", 0.1667, 0.3333, 0.5166], ["N", 0.3333, 0.6667, 0.5166], ["N", 0.3333, 0.1667, 0.5166], ["N", 0.5, 0.5, 0.5166], ["N", 0.6667, 0.8333, 0.5166], ["N", 0.5, 0.0, 0.5166], ["N", 0.6667, 0.3333, 0.5166], ["N", 0.8333, 0.6667, 0.5166], ["N", 0.8333, 0.1667, 0.5166], ["Ga", 0.0, 0.5, 0.4758], ["Ga", 0.1667, 0.8333, 0.4758], ["Ga", 0.0, 0.0, 0.4758], ["Ga", 0.1667, 0.3333, 0.4758], ["Ga", 0.3333, 0.6667, 0.4758], ["Ga", 0.3333, 0.1667, 0.4758], ["Ga", 0.5, 0.5, 0.4758], ["Ga", 0.6667, 0.8333, 0.4758], ["Ga", 0.5, 0.0, 0.4758], ["Ga", 0.6667, 0.3333, 0.4758], ["Ga", 0.8333, 0.6667, 0.4758], ["Ga", 0.8333, 0.1667, 0.4758], ["N", 0.1667, 0.6667, 0.4625], ["N", 0.3333, 1.0, 0.4625], ["N", 0.1667, 0.1667, 0.4625], ["N", 0.3333, 0.5, 0.4625], ["N", 0.5, 0.8333, 0.4625], ["N", 0.5, 0.3333, 0.4625], ["N", 0.6667, 0.6667, 0.4625], ["N", 0.8333, 1.0, 0.4625], ["N", 0.6667, 0.1667, 0.4625], ["N", 0.8333, 0.5, 0.4625], ["N", 0.0, 0.8333, 0.4625], ["N", 1.0, 0.3333, 0.4625], ["Ga", 0.1667, 0.6667, 0.4218], ["Ga", 0.3333, 1.0, 0.4218], ["Ga", 0.1667, 0.1667, 0.4218], ["Ga", 0.3333, 0.5, 0.4218], ["Ga", 0.5, 0.8333, 0.4218], ["Ga", 0.5, 0.3333, 0.4218], ["Ga", 0.6667, 0.6667, 0.4218], ["Ga", 0.8333, 1.0, 0.4218], ["Ga", 0.6667, 0.1667, 0.4218], ["Ga", 0.8333, 0.5, 0.4218], ["Ga", 0.0, 0.8333, 0.4218], ["Ga", 1.0, 0.3333, 0.4218], ["N", 0.0, 0.5, 0.4085], ["N", 0.1667, 0.8333, 0.4085], ["N", 0.0, 0.0, 0.4085], ["N", 0.1667, 0.3333, 0.4085], ["N", 0.3333, 0.6667, 0.4085], ["N", 0.3333, 0.1667, 0.4085], ["N", 0.5, 0.5, 0.4085], ["N", 0.6667, 0.8333, 0.4085], ["N", 0.5, 0.0, 0.4085], ["N", 0.6667, 0.3333, 0.4085], ["N", 0.8333, 0.6667, 0.4085], ["N", 0.8333, 0.1667, 0.4085], ["Ga", 0.0, 0.5, 0.3677], ["Ga", 0.1667, 0.8333, 0.3677], ["Ga", 0.0, 0.0, 0.3677], ["Ga", 0.1667, 0.3333, 0.3677], ["Ga", 0.3333, 0.6667, 0.3677], ["Ga", 0.3333, 0.1667, 0.3677], ["Ga", 0.5, 0.5, 0.3677], ["Ga", 0.6667, 0.8333, 0.3677], ["Ga", 0.5, 0.0, 0.3677], ["Ga", 0.6667, 0.3333, 0.3677], ["Ga", 0.8333, 0.6667, 0.3677], ["Ga", 0.8333, 0.1667, 0.3677], ["N", 0.1667, 0.6667, 0.3544], ["N", 0.3333, 1.0, 0.3544], ["N", 0.1667, 0.1667, 0.3544], ["N", 0.3333, 0.5, 0.3544], ["N", 0.5, 0.8333, 0.3544], ["N", 0.5, 0.3333, 0.3544], ["N", 0.6667, 0.6667, 0.3544], ["N", 0.8333, 1.0, 0.3544], ["N", 0.6667, 0.1667, 0.3544], ["N", 0.8333, 0.5, 0.3544], ["N", 0.0, 0.8333, 0.3544], ["N", 1.0, 0.3333, 0.3544], ["H", 0.3333, 1.0, 0.3332], ["H", 0.1667, 0.1667, 0.3332], ["H", 0.3333, 0.5, 0.3332], ["H", 0.5, 0.8333, 0.3332], ["H", 0.6667, 0.6667, 0.3332], ["H", 0.6667, 0.1667, 0.3332], ["H", 0.8333, 0.5, 0.3332], ["H", 0.0, 0.8333, 0.3332], ["H", 1.0, 0.3333, 0.3332], ["Ga", 0.9981, 0.495, 0.0004], ["Ga", 0.1722, 0.8331, 0.0], ["Ga", 0.9946, 0.988, 0.0019], ["Ga", 0.1677, 0.3391, 0.0034], ["Ga", 0.3311, 0.6644, 0.0102], ["Ga", 0.3244, 0.1686, 0.9956], ["Ga", 0.5018, 0.5008, 0.9985], ["Ga", 0.6644, 0.8325, 0.0001], ["Ga", 0.5008, 0.0112, 0.9984], ["Ga", 0.6684, 0.331, 0.9949], ["Ga", 0.8356, 0.664, 0.0014], ["Ga", 0.8423, 0.1623, 0.9979], ["N", 0.1641, 0.6639, 0.0148], ["N", 0.332, 0.0048, 0.0129], ["N", 0.1596, 0.1644, 0.0132], ["N", 0.3397, 0.5015, 0.0149], ["N", 0.4977, 0.8361, 0.013], ["N", 0.4989, 0.3315, 0.0111], ["N", 0.6674, 0.6659, 0.0132], ["N", 0.8311, 0.9933, 0.0142], ["N", 0.6739, 0.1698, 0.0121], ["N", 0.831, 0.4956, 0.0129], ["N", 0.0029, 0.8277, 0.0143], ["N", 0.9995, 0.3331, 0.0149], ["Ga", 0.1632, 0.6664, 0.0553], ["Ga", 0.3336, 0.0018, 0.0531], ["Ga", 0.1666, 0.1655, 0.0537], ["Ga", 0.3349, 0.4978, 0.0557], ["Ga", 0.5029, 0.8376, 0.0546], ["Ga", 0.5003, 0.3319, 0.0522], ["Ga", 0.6666, 0.6663, 0.0537], ["Ga", 0.8334, 0.0004, 0.0541], ["Ga", 0.6687, 0.1688, 0.0526], ["Ga", 0.8314, 0.4979, 0.0534], ["Ga", 0.0003, 0.8325, 0.0545], ["Ga", 0.9984, 0.3326, 0.0545], ["N", 0.0, 0.5, 0.0674], ["N", 0.1667, 0.8333, 0.0674], ["N", 0.0, 0.0, 0.0674], ["N", 0.1667, 0.3333, 0.0674], ["N", 0.3333, 0.6667, 0.0674], ["N", 0.3333, 0.1667, 0.0674], ["N", 0.5, 0.5, 0.0674], ["N", 0.6667, 0.8333, 0.0674], ["N", 0.5, 0.0, 0.0674], ["N", 0.6667, 0.3333, 0.0674], ["N", 0.8333, 0.6667, 0.0674], ["N", 0.8333, 0.1667, 0.0674], ["Ga", 0.0, 0.5, 0.1081], ["Ga", 0.1667, 0.8333, 0.1081], ["Ga", 0.0, 0.0, 0.1081], ["Ga", 0.1667, 0.3333, 0.1081], ["Ga", 0.3333, 0.6667, 0.1081], ["Ga", 0.3333, 0.1667, 0.1081], ["Ga", 0.5, 0.5, 0.1081], ["Ga", 0.6667, 0.8333, 0.1081], ["Ga", 0.5, 0.0, 0.1081], ["Ga", 0.6667, 0.3333, 0.1081], ["Ga", 0.8333, 0.6667, 0.1081], ["Ga", 0.8333, 0.1667, 0.1081], ["N", 0.1667, 0.6667, 0.1214], ["N", 0.3333, 1.0, 0.1214], ["N", 0.1667, 0.1667, 0.1214], ["N", 0.3333, 0.5, 0.1214], ["N", 0.5, 0.8333, 0.1214], ["N", 0.5, 0.3333, 0.1214], ["N", 0.6667, 0.6667, 0.1214], ["N", 0.8333, 1.0, 0.1214], ["N", 0.6667, 0.1667, 0.1214], ["N", 0.8333, 0.5, 0.1214], ["N", 0.0, 0.8333, 0.1214], ["N", 1.0, 0.3333, 0.1214], ["Ga", 0.1667, 0.6667, 0.1622], ["Ga", 0.3333, 1.0, 0.1622], ["Ga", 0.1667, 0.1667, 0.1622], ["Ga", 0.3333, 0.5, 0.1622], ["Ga", 0.5, 0.8333, 0.1622], ["Ga", 0.5, 0.3333, 0.1622], ["Ga", 0.6667, 0.6667, 0.1622], ["Ga", 0.8333, 1.0, 0.1622], ["Ga", 0.6667, 0.1667, 0.1622], ["Ga", 0.8333, 0.5, 0.1622], ["Ga", 0.0, 0.8333, 0.1622], ["Ga", 1.0, 0.3333, 0.1622], ["N", 0.0, 0.5, 0.1755], ["N", 0.1667, 0.8333, 0.1755], ["N", 0.0, 0.0, 0.1755], ["N", 0.1667, 0.3333, 0.1755], ["N", 0.3333, 0.6667, 0.1755], ["N", 0.3333, 0.1667, 0.1755], ["N", 0.5, 0.5, 0.1755], ["N", 0.6667, 0.8333, 0.1755], ["N", 0.5, 0.0, 0.1755], ["N", 0.6667, 0.3333, 0.1755], ["N", 0.8333, 0.6667, 0.1755], ["N", 0.8333, 0.1667, 0.1755], ["Ga", 0.0, 0.5, 0.2162], ["Ga", 0.1667, 0.8333, 0.2162], ["Ga", 0.0, 0.0, 0.2162], ["Ga", 0.1667, 0.3333, 0.2162], ["Ga", 0.3333, 0.6667, 0.2162], ["Ga", 0.3333, 0.1667, 0.2162], ["Ga", 0.5, 0.5, 0.2162], ["Ga", 0.6667, 0.8333, 0.2162], ["Ga", 0.5, 0.0, 0.2162], ["Ga", 0.6667, 0.3333, 0.2162], ["Ga", 0.8333, 0.6667, 0.2162], ["Ga", 0.8333, 0.1667, 0.2162], ["N", 0.1667, 0.6667, 0.2295], ["N", 0.3333, 1.0, 0.2295], ["N", 0.1667, 0.1667, 0.2295], ["N", 0.3333, 0.5, 0.2295], ["N", 0.5, 0.8333, 0.2295], ["N", 0.5, 0.3333, 0.2295], ["N", 0.6667, 0.6667, 0.2295], ["N", 0.8333, 1.0, 0.2295], ["N", 0.6667, 0.1667, 0.2295], ["N", 0.8333, 0.5, 0.2295], ["N", 0.0, 0.8333, 0.2295], ["N", 1.0, 0.3333, 0.2295], ["H", 0.3333, 1.0, 0.2508], ["H", 0.1667, 0.1667, 0.2508], ["H", 0.3333, 0.5, 0.2508], ["H", 0.5, 0.8333, 0.2508], ["H", 0.6667, 0.6667, 0.2508], ["H", 0.6667, 0.1667, 0.2508], ["H", 0.8333, 0.5, 0.2508], ["H", 0.0, 0.8333, 0.2508], ["H", 1.0, 0.3333, 0.2508], ["N", 0.0018, 0.0063, 0.6266], ["La", 0.203, 0.9823, 0.7143], ["Mg", 0.0187, 0.3522, 0.946], ["O", 0.8361, 0.6592, 0.6231], ["O", 0.359, 0.1393, 0.6777], ["O", 0.702, 0.6593, 0.7566], ["O", 0.7647, 0.5518, 0.6938], ["O", 0.9307, 0.5171, 0.8308], ["O", 0.173, 0.8124, 0.9621], ["N", 0.0862, 0.4522, 0.7384], ["N", 0.677, 0.9644, 0.8073], ["Mg", 0.9285, 0.749, 0.894], ["O", 0.8994, 0.0707, 0.8594], ["Mg", 0.0798, 0.4714, 0.8182], ["O", 0.3738, 0.9712, 0.7954], ["O", 0.5409, 0.6926, 0.8455], ["O", 0.3241, 0.6061, 0.913], ["O", 0.6159, 0.4567, 0.8261], ["O", 0.4328, 0.1168, 0.904], ["Mg", 0.1604, 0.9646, 0.9441], ["La", 0.2024, 0.7233, 0.6623], ["O", 0.665, 0.2471, 0.8002], ["N", 0.5059, 0.0196, 0.9597], ["O", 0.5158, 0.5191, 0.6236], ["La", 0.1447, 0.6021, 0.8836], ["Mg", 0.4633, 0.4908, 0.8352], ["N", 0.7629, 0.3349, 0.7399], ["Mg", 0.773, 0.3877, 0.9118], ["O", 0.237, 0.8111, 0.8592], ["La", 0.4342, 0.189, 0.8174], ["O", 0.5059, 0.5142, 0.9595], ["O", 0.5721, 0.8951, 0.9017], ["O", 0.9448, 0.5779, 0.9084], ["La", 0.5725, 0.3088, 0.713], ["O", 0.0545, 0.8206, 0.6745], ["N", 0.8235, 0.326, 0.61], ["La", 0.8292, 0.4514, 0.654], ["Mg", 0.6674, 0.5049, 0.949], ["O", 0.8915, 0.7258, 0.8543], ["N", 0.5289, 0.8257, 0.7394], ["O", 0.4506, 0.0626, 0.7252], ["Mg", 0.44, 0.8924, 0.7109], ["O", 0.1694, 0.8264, 0.6221], ["O", 0.9237, 0.8596, 0.7982], ["La", 0.7948, 0.8567, 0.8353], ["O", 0.08, 0.2416, 0.9162], ["O", 0.9751, 0.2936, 0.7995], ["O", 0.6642, 0.4281, 0.8866], ["O", 0.2299, 0.7681, 0.716], ["Mg", 0.9121, 0.7792, 0.7612], ["O", 0.991, 0.9621, 0.9627], ["La", 0.569, 0.6605, 0.7157], ["Mg", 0.0036, 0.6545, 0.9464], ["Mg", 0.491, 0.7677, 0.65], ["Mg", 0.0742, 0.1588, 0.9559], ["O", 0.3673, 0.1676, 0.6203], ["O", 0.7862, 0.7957, 0.9085], ["Mg", 0.2614, 0.9786, 0.8817], ["Mg", 0.8752, 0.7679, 0.6932], ["Mg", 0.9245, 0.3042, 0.7615], ["O", 0.106, 0.8918, 0.9074], ["La", 0.5484, 0.6705, 0.8917], ["Mg", 0.6835, 0.6871, 0.6376], ["La", 0.2816, 0.6636, 0.7574], ["Mg", 0.4615, 0.1634, 0.9435], ["Mg", 0.7733, 0.5176, 0.8522], ["O", 0.1182, 0.4327, 0.856], ["O", 0.3856, 0.5881, 0.674], ["N", 0.9612, 0.8956, 0.727], ["N", 0.6877, 0.2409, 0.6763], ["O", 0.8377, 0.6632, 0.962], ["O", 0.228, 0.6554, 0.805], ["O", 0.3983, 0.4168, 0.8788], ["N", 0.6513, 0.8514, 0.6238], ["O", 0.9746, 0.6496, 0.7706], ["La", 0.1613, 0.2478, 0.8532], ["N", 0.3049, 0.3282, 0.814], ["La", 0.8494, 0.0541, 0.9071], ["Mg", 0.9776, 0.0841, 0.7206], ["O", 0.1849, 0.2003, 0.7211], ["La", 0.3196, 0.3795, 0.9284], ["La", 0.5001, 0.1006, 0.6491], ["O", 0.9516, 0.1781, 0.6878], ["La", 0.7161, 0.4657, 0.7818], ["N", 0.2882, 0.1687, 0.9566], ["La", 0.4429, 0.8082, 0.9449], ["La", 0.741, 0.9043, 0.7658], ["La", 0.7895, 0.1908, 0.8311], ["La", 0.4419, 0.854, 0.8288], ["Mg", 0.7049, 0.1659, 0.9489], ["O", 0.0309, 0.5048, 0.6779], ["O", 0.5506, 0.0812, 0.8503], ["Mg", 0.0068, 0.831, 0.6356], ["O", 0.3264, 0.6678, 0.6235], ["Mg", 0.344, 0.5088, 0.6359], ["N", 0.6672, 0.3298, 0.954], ["Mg", 0.8111, 0.2203, 0.708], ["Mg", 0.4709, 0.2811, 0.8804], ["Mg", 0.8112, 0.8155, 0.949], ["La", 0.065, 0.7504, 0.8174], ["La", 0.174, 0.4041, 0.7009], ["O", 0.1789, 0.3635, 0.9657], ["O", 0.7322, 0.794, 0.674], ["La", 0.5736, 0.0842, 0.7649], ["O", 0.2986, 0.1368, 0.8579], ["N", 0.8768, 0.1599, 0.9596], ["La", 0.2823, 0.318, 0.7663], ["O", 0.0122, 0.5032, 0.9627], ["O", 0.3657, 0.5111, 0.7372], ["O", 0.1855, 0.3396, 0.6232], ["O", 0.447, 0.8904, 0.6704], ["O", 0.6499, 0.8221, 0.9621], ["La", 0.8238, 0.0223, 0.6511], ["Mg", 0.5681, 0.0674, 0.8902], ["La", 0.9619, 0.5637, 0.7241], ["O", 0.4797, 0.2944, 0.7636], ["O", 0.8411, 0.1191, 0.7419], ["O", 0.7531, 0.2021, 0.9065], ["La", 0.2073, 0.1719, 0.6485]]}, "definitions": "The barrier for holes is the channel's valence edge less the insulator's, and that for electrons is the insulator's conduction edge less the channel's. By our own rule, the glass's valence edge passes over one filled level for every 20 anions, which in oxides usually puts it 0.2 to 0.7 eV under the highest, and with nitrogen can put it further. Its conduction edge passes over up to as many empty levels that are spread over fewer than ten atoms.", "run_times": ["r²SCAN and HSE06 on the channel's crystal (4 atoms): 11 s on 16 vCPUs (Intel Xeon).", "melt, quench and vibrations of the glass with PET-MAD, 6 runs (107 atoms): 870 to 926 s each on 4 vCPUs (Intel Xeon).", "r²SCAN relaxation of the glass in the DFT code, 6 runs (107 atoms): 137 to 635 s each on 16 vCPUs (AMD EPYC, Intel Xeon).", "levels of the glass in the DFT code, once with HSE06 and twice with dielectric-dependent PBE0, 6 runs (107 atoms): 282 to 725 s each on 16 vCPUs (AMD EPYC, Intel Xeon).", "melt and quench of the insulator on the channel with PET-MAD, 10 runs (287 atoms): 1,239 to 2,143 s each on 16 vCPUs (AMD EPYC).", "r²SCAN relaxation of the stack in the DFT code, 10 runs (377 atoms): 471 to 1,457 s each on 16 vCPUs (AMD EPYC, Intel Xeon)."]}